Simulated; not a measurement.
{"formula": "BaHgPaBr6", "space_group": "P-31c", "property": "effective masses", "method": {"name": "r²SCAN+rVV10 without spin–orbit coupling or phonons, as the bare bands' conductivity masses, averaged over each edge's carriers at 300 K", "program": "The DFT code and BoltzTraP2 26.3.1"}, "notes": ["A carrier's mass is the harmonic mean over directions.", "The distance to the next band is the least at one k-point, among the states within 0.1 eV of the edge.", "A density-of-states mass is that of one band with both spins which would hold as many carriers.", "The moments are held in their order, which a real crystal may have lost at 300 K. Another order, even of nearly the same energy, can halve or double a heavy mass.", "Values are capped at 50 mₑ. A heavier mass is only rough, and the interpolation's noise can make it far too light.", "In reality an actinide's 5f bands are much changed by spin–orbit coupling and by correlation, which are left out, so the figures for any edge that is made of them are only a rough guide.", "The remaining notes are on the crystal's structure and ground state.", "Few compounds of Pa have been made, so a missing competing phase is likelier than usual.", "A partly filled 5f shell has several states in r²SCAN, and a calculation can end in one that is up to 0.1 eV per atom above the lowest, with another gap and another ranking of the magnetic orders.", "r²SCAN puts the filled 5f levels of protactinium too high and the empty ones too low, so the real gap may be much wider than r²SCAN's, as it was by 1.5 to 2 eV in our tests of three dioxides.", "With spin–orbit coupling a gap in r²SCAN+rVV10 is usually too narrow, so it needn't be nearer the real one than the gap without.", "r²SCAN+rVV10 can choose the wrong magnetic order, or give one to a crystal that really has none."], "caution": "Some of these results are doubtful; see the notes after them.", "values": {"electron_mass_mₑ": 36, "electron_masses_by_direction_mₑ": {"in the ab plane": 26, "along c": "over 50"}, "electron_density_of_states_mass_mₑ": 15, "effective_density_of_conduction_states_at_300_K_per_cm3": 1.5e+21, "conduction_bottom_at": "M", "distance_to_the_next_conduction_band_of_its_spin_eV": 0.0, "distance_to_the_conduction_bottom_of_the_other_spin_eV": 0.45, "hole_mass_mₑ": "over 50", "hole_masses_by_direction_mₑ": {"in the ab plane": "over 50", "along c": "over 50"}, "hole_density_of_states_mass_mₑ": 14, "effective_density_of_valence_states_at_300_K_per_cm3": 1.3e+21, "valence_top_at": "Γ", "distance_to_the_next_valence_band_of_its_spin_eV": 0.0, "distance_to_the_valence_top_of_the_other_spin_eV": 0.6}, "structure": {"cell": {"a": 8.097, "c": 13.315}, "sites": [["Ba", "2c", "1/3", "2/3", 0.25], ["Hg", "2b", 0, 0, 0], ["Pa", "2d", "2/3", "1/3", 0.25], ["Br", "12i", 0.0389, 0.3989, 0.6271]], "relaxed_in": "r²SCAN+rVV10", "starting_structure": "a calculated one from the Alexandria database"}, "ground_state": {"method": "r²SCAN+rVV10", "program": "dft", "energy_above_hull_meV_per_atom": 122, "magnetic_order": "ferromagnetic", "kind_of_order_is_decided_in_this_method": false}, "notes_on_the_results": {"notes": ["Electrons, whose edge lies at M: 26.3 mₑ in the ab plane and 130 along c, with a harmonic mean of 35.7. Their density-of-states mass, that of one band with both spins which would hold as many carriers as all their valleys do, is 15.0 mₑ. At the edge's own wavevector, the next band of its spin lies 0.04 eV higher. Among the states within 0.1 eV of the edge, that vertical distance falls to zero. The other spin's edge lies about 0.45 eV higher.", "Holes, whose edge lies at Γ: 420 mₑ in the ab plane and 600 along c, with a harmonic mean of 470. Their density-of-states mass, that of one band with both spins which would hold as many carriers as all their valleys do, is 13.9 mₑ. At the edge's own wavevector, the next band of its spin lies 0.02 eV lower. Among the states within 0.1 eV of the edge, that vertical distance falls to zero. The other spin's edge lies about 0.60 eV lower.", "The gap of these bands, 1.22 eV, is well under HSE06's, 2.76, so their edges may be other states than the real ones, or have other shapes.", "The remaining notes are on the crystal's structure and ground state.", "The crystal's relaxation moved far from the starting structure.", "The crystal's strongest bonds, judged by their lengths, formed layers before its relaxation, and now form a three-dimensional network.", "The ground state's moments on protactinium are the spins alone, without the orbital moments that spin–orbit coupling brings. The real moments on protactinium, and their order, may be quite different, or they may vanish.", "The magnetic order is undecided, since the lowest states are too close to rank with confidence. The spins lie 8.1 Å or more apart and hardly couple, so they would be paramagnetic at all but the lowest temperatures."], "on_the_method": {"known_error": "We have no test on magnets or on bands as narrow as its electrons' and holes', whose masses depend strongly on the functional, and whose real carriers often hop as small polarons."}}, "run_times": {"this_property": ["r²SCAN+rVV10 single point with band energies, 4 runs (18 atoms, 75 k-points, spin-polarised): from 37 s (bands at 16 k-points) to 3.4 min (bands at 320 k-points) on 16 vCPUs (Intel Xeon), summing to 7.2 min.", "BoltzTraP2, band interpolation and Boltzmann transport (18 atoms, 20 bands, 22 irreducible k-points): 5 s on 4 vCPUs (AMD EPYC).", "Together these used 1.9 vCPU-hours."]}}